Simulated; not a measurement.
{"formula": "In2AsP", "space_group": "P-4m2", "property": "point defect", "of": {"defect": "C on P's site"}, "method": {"name": "HSE06 supercell at one k-point, with the atoms held where r²SCAN+rVV10 left them after a search in PBEsol, and corrected for its size", "program": "VASP 6.6.1, with our DFT code for the band gap and the permittivities, and pydefect 0.10.1 for the correction", "known_error": "Only two deep acceptors' levels were checked, which were 0.06 and 0.13 eV deeper than measured."}, "notes": ["Charges from +1 to −1 were calculated, in a supercell of 48 atoms whose images lie 11.2 Å apart. There, at one mean-value k-point, away from Γ, VASP relaxed eight defect structures with PBEsol, and then, with r²SCAN+rVV10, the best at each charge that the defect held. A relaxation stops, often at its first step in the second functional, once it is predicted to gain under 4 meV more in the first or 8 meV in the second, and that gain is counted. One that runs out of steps may have up to 50 meV left. The size correction (after Kumagai and Oba) uses a static permittivity of 13.9 to 14.0 by axis.", "Only the nearest neighbours are listed, so longer bonds may be left out.", "A shallow level's depth isn't the hybrid's own, since the model takes its mass and permittivity from the study in r²SCAN."], "caution": "Some of these results are doubtful; see the notes after them.", "values": {"host_band_gap_eV": 0.88, "stable_charges": [0, -1], "transition_levels": [{"charges": "0/-1", "above_valence_band_eV": 0.02, "below_conduction_band_eV": 0.86, "kind": "shallow acceptor"}]}, "structure": {"cell": {"a": 4.231, "c": 5.98}, "sites": [["In", "2g", 0, 0.5, 0.2578], ["As", "1a", 0, 0, 0], ["P", "1c", 0.5, 0.5, 0.5]], "relaxed_in": "r²SCAN+rVV10", "starting_structure": "a calculated one from the Materials Project"}, "ground_state": {"method": "r²SCAN+rVV10", "program": "our DFT code", "energy_above_hull_meV_per_atom": 5, "magnetic_order": "none"}, "notes_on_the_results": {"notes": ["VASP then ran HSE06 on two of the defect's structures and on the perfect cell, with the atoms held. Those are the states that were stable in r²SCAN or might become so, and the hybrid hasn't tested any other charge. The valence-band top is the perfect cell's highest level, moved by r²SCAN's step from its k-point to the true top, and the gap of 0.9 eV is HSE06's by our DFT code.", "As the Fermi level rises through the gap, the defect's charge goes from 0 to −1. (0/−1) is shallow: no deeper state of its hole was found, and a hydrogen-like model with a calculated band mass of 0.32 free-electron masses binds it by roughly 0.023 eV. No positive state was found to be stable in the gap.", "Counting from the valence-band top, the study from r²SCAN+rVV10's energies, in the same gap, has (0/−1) shallow, about 0.023 eV from the valence-band top by a hydrogen-like model.", "At a charge of −1, it has 4 In at 2.23 Å, where P had 4 In at 2.56 Å.", "In HSE06 some of the charge is in a band at a charge of 0, so that state is left out.", "These further numbers aren't settled. A state at a charge of 0 isn't counted, since some of the charge is in a band. If it is counted, then by HSE06's own states, at 0 and −1, (0/−1) lies 0.16 eV above the valence-band top. The energy of so spread a hole depends on the cell. At its one k-point, the perfect crystal's highest filled level lies 0.12 eV below the valence-band top, and the hole gains up to 0.10 eV by exchange with itself.", "Another form of this crystal is 3 meV per atom lower, so this one may be unstable to a distortion that this supercell can't hold.", "The remaining notes are on the crystal's structure and ground state.", "At its size, the gap in r²SCAN+rVV10 is typically 20 to 40% too narrow, by our tests, and can be under half the real one."]}, "run_times": {"this_property": ["Our DFT code, r²SCAN single point, 2 runs (4 atoms): 4 s (96 k-points) and 6 s (392 k-points) on 4 vCPUs (AMD EPYC).", "Our DFT code, r²SCAN single point with band energies, 3 runs (4 atoms): from 6 s (216 k-points, bands at 3 k-points) to 10 s (216 k-points, bands at 123 k-points) on 4 vCPUs (AMD EPYC), summing to 22 s.", "Our DFT code, HSE06 single point (4 atoms, 245 k-points): 21 s on 16 vCPUs (AMD EPYC).", "Our DFT code, r²SCAN DFPT Γ-point phonons, permittivity and Born charges with their ground state (4 atoms, 392 k-points, further k-points of its own for the field's response): 32 s on 16 vCPUs (AMD EPYC).", "pydefect, finite-size charge corrections, 8 runs: 2 to 3 s each on 4 vCPUs (AMD EPYC), summing to 17 s.", "Its runs, timed or not, include those on the perfect crystal, and the semilocal search for the defect's structures."]}}